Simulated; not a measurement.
{"formula": "K3GdGe3O8(OH)2", "space_group": "Pnma", "property": "effective masses", "method": {"name": "r²SCAN without spin–orbit coupling or phonons, as the bare bands' conductivity masses, averaged over each edge's carriers at 300 K", "program": "The DFT code and BoltzTraP2 26.3.1", "known_error": "We have no test on magnets, whose masses depend strongly on the functional."}, "notes": ["A carrier's mass is the harmonic mean over directions.", "The distance to the next band is the least at one k-point, among the states within 0.1 eV of the edge.", "A density-of-states mass is that of one band with both spins which would hold as many carriers.", "Spin–orbit coupling on its heavy atoms can change the masses markedly.", "The moments are held in their order, which a real crystal may have lost at 300 K. Another order, even of nearly the same energy, can halve or double a heavy mass.", "Values are capped at 50 mₑ. A heavier mass is only rough, and the interpolation's noise can make it far too light.", "The remaining notes are on the crystal's structure and ground state.", "The gap in r²SCAN is typically 20 to 30% too narrow, by our tests.", "r²SCAN can choose the wrong magnetic order, or give one to a crystal that really has none."], "caution": "The crystal's structure or ground state is in some doubt; see the notes after the results.", "values": {"electron_mass_mₑ": 0.48, "electron_masses_by_direction_mₑ": {"along b": 0.48, "along a": 0.48, "along c": 0.49}, "electron_density_of_states_mass_mₑ": 0.33, "effective_density_of_conduction_states_at_300_K_per_cm3": 4.9e+18, "conduction_bottom_at": "Γ", "distance_to_the_next_conduction_band_of_its_spin_eV": 0.68, "distance_to_the_conduction_bottom_of_the_other_spin_eV": 0.05, "hole_mass_mₑ": 2.9, "hole_masses_by_direction_mₑ": {"along a": 1.0, "along c": 18, "along b": "over 50"}, "hole_density_of_states_mass_mₑ": 4.9, "effective_density_of_valence_states_at_300_K_per_cm3": 2.7e+20, "valence_top_at": "Γ", "distance_to_the_next_valence_band_of_its_spin_eV": 0.0, "distance_to_the_valence_top_of_the_other_spin_eV": 0.22}, "structure": {"cell": {"a": 13.74, "b": 13.639, "c": 6.081}, "sites": [["K", "4c", 0.1292, 0.25, 0.078], ["K", "8d", 0.132, 0.0188, 0.4141], ["Gd", "4c", 0.4573, 0.25, 0.9166], ["Ge", "4c", 0.2449, 0.25, 0.5865], ["Ge", "8d", 0.0993, 0.5981, 0.9124], ["O", "4c", 0.1203, 0.25, 0.5727], ["O", "4c", 0.2954, 0.25, 0.8443], ["O", "8d", 0.0323, 0.6289, 0.1443], ["O", "8d", 0.0403, 0.6251, 0.6696], ["O", "8d", 0.1314, 0.0295, 0.917], ["O", "8d", 0.2189, 0.6472, 0.9226], ["H", "8d", 0.0715, 0.0688, 0.8851]], "relaxed_in": "r²SCAN", "starting_structure": "a measured one from the Crystallography Open Database"}, "ground_state": {"method": "r²SCAN", "program": "dft", "energy_above_hull_meV_per_atom": 0, "magnetic_order": "ferromagnetic", "kind_of_order_is_decided_in_this_method": false}, "notes_on_the_results": {"notes": ["Holes, whose edge lies at Γ: 1.03 mₑ along a, 18.0 along c and 290 along b, with a harmonic mean of 2.92. Their density-of-states mass, that of one band with both spins which would hold as many carriers as all their valleys do, is 4.91 mₑ. At the edge's own wavevector, the next band of its spin lies 0.01 eV lower. Among the states within 0.1 eV of the edge, that vertical distance falls to zero. The other spin's edge lies about 0.22 eV lower.", "The remaining notes are on the crystal's structure and ground state.", "The magnetic order is undecided, since the lowest states are too close to rank with confidence."]}, "run_times": {"this_property": ["r²SCAN single point with band energies, 10 runs (76 atoms, 32 k-points, spin-polarised): from 60 s (bands at 1 k-point) to 5.9 min (bands at 160 k-points) on 16 vCPUs (AMD EPYC), summing to 37 min.", "BoltzTraP2, band interpolation and Boltzmann transport (76 atoms, 44 bands, 482 irreducible k-points): 18 s on 4 vCPUs (AMD EPYC).", "Together these used 9.9 vCPU-hours."]}}